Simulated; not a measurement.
{"formula": "MgAg2Ga", "space_group": "P4/mmm", "property": "relaxed structure and formation energy", "method": {"name": "r²SCAN", "program": "dft", "known_error": "On alloys and other crystals with few anions or none in our tests, it missed measured formation enthalpies by 0.05 eV per atom and volumes by 1.5% on average. Its competing phases and elements may have used any of our builds. Put on one zero, their energies agreed within 0.13 meV per atom in nine of ten, but about one magnetic run in fifty ended in another state."}, "notes": ["A learned potential took the relaxation's first steps, and DFT finished it. No distortion of lower symmetry was looked for, except any that an order of spins or orbitals brings, so the crystal may be unstable against one.", "The hull is built from a list of measured and predicted phases of these elements, in the same method. Most of those were relaxed by a learned potential and then loosely by DFT, which in a few left the potential's cell as it was.", "In our tests the cohesive energies of 22 transition metals missed by 0.4 eV per atom on average, and a compound carries its elements' errors in proportion.", "The states at the Fermi level are averaged over about 0.1 eV.", "The formation energy is relative to hcp Mg, fcc Ag and α-Ga."], "values": {"formation_energy_eV_per_atom": -0.101, "energy_above_hull_meV_per_atom": 26, "cohesive_energy_eV_per_atom": 2.67, "band_gap_eV": 0.0, "states_at_fermi_level_per_eV_per_atom": 0.28, "unenhanced_sommerfeld_coefficient_mJ_per_K2_per_mol_of_atoms": 0.66, "density_g_per_cm3": 7.45, "volume_Å3_per_atom": 17.26, "magnetic_order": "none", "dimensions_of_bonding": 3, "is_polar": false, "nearest_neighbours_Å": {"Ag–Ga": 2.86, "Mg–Ag": 2.86}, "neighbours": {"Mg": "8 Ag at 2.86 Å and 4 Ga at 2.99 Å [cuboctahedron]", "Ag": "4 Mg at 2.86 Å, 4 Ga at 2.86 Å and 4 Ag at 2.99 Å [cuboctahedron]", "Ga": "8 Ag at 2.86 Å and 4 Mg at 2.99 Å [cuboctahedron]"}, "shortest_distances_of_other_pairs_Å": {"Mg–Mg": 3.86, "Ga–Ga": 3.86}, "lowest_mixture_of_other_formulas": [{"formula": "MgAg3", "space_group": "Cmcm", "share_of_atoms": 0.617, "formation_energy_eV_per_atom": -0.13, "structure_is_by_analogy": true}, {"formula": "Mg2Ga5", "space_group": "I4/mmm", "share_of_atoms": 0.335, "formation_energy_eV_per_atom": -0.137, "structure_is_from": "the Materials Project"}, {"formula": "Ag7Ga2", "space_group": "P-62m", "share_of_atoms": 0.048, "formation_energy_eV_per_atom": -0.014, "structure_is_by_analogy": true}], "energy_above_that_mixture_meV_per_atom": 26}, "structure": {"cell": {"a": 4.228, "c": 3.862}, "sites": [["Mg", "1a", 0, 0, 0], ["Ag", "2e", 0, 0.5, 0.5], ["Ga", "1c", 0.5, 0.5, 0]], "relaxed_in": "r²SCAN", "before_relaxation": {"source": "a calculated one from the Open Quantum Materials Database", "space_group": "P4/mmm", "cell": {"a": 4.301, "c": 3.874}, "sites": [["Mg", "1a", 0, 0, 0], ["Ag", "2e", 0, 0.5, 0.5], ["Ga", "1c", 0.5, 0.5, 0]]}}, "notes_on_the_results": {"notes": ["Another structure of this formula, one from the Materials Project in space group Fm-3m, lies 18 meV per atom below the crystal. That structure has a formation energy of −0.119 eV per atom and 16.9 Å³ per atom, and is listed with 4 atoms in its primitive cell. On its own mesh of k-points, that structure's gap is zero in r²SCAN.", "No lower state came from starting with parallel spins."]}, "run_times": {"relaxation_and_ground_state": ["The learned potential PET-MAD, first guess at the structure, which DFT may not use (4 atoms): 9 s on 4 vCPUs (Intel Xeon).", "r²SCAN single point, 4 runs (4 atoms): from 4 s (128 k-points, spin-polarised) to 10 s (432 k-points, spin-polarised, light settings) on 4 vCPUs, summing to 27 s.", "r²SCAN relaxation (4 atoms, 588 k-points, 5 steps): 6 s on 4 vCPUs (AMD EPYC).", "r²SCAN relaxation (4 atoms, 2,904 k-points, 6 steps): 8 s on 16 vCPUs (AMD EPYC).", "r²SCAN single point with band energies (4 atoms, 640 k-points, bands at 291 k-points): 9 s on 4 vCPUs (Intel Xeon).", "Together these used 5.5 vCPU-minutes."]}}